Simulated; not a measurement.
{"formula": "LiAgZrF6", "space_group": "P-31c", "property": "electric field gradients and quadrupole couplings", "method": {"name": "r²SCAN", "program": "dft", "known_error": "In our tests on 74 crystals, 83 quadrupole couplings of various elements lay typically 10% from the measured ones, and within 25% four times in five, though small ones can be far off."}, "notes": ["The gradients are for atoms at rest. Vzz is the tensor's principal value of largest size. A coupling is the size of eQVzz/h, for the isotope's tabulated quadrupole moment Q (Stone, IAEA, INDC(NDS)-0833, 2021).", "The remaining notes are on the crystal's structure and ground state.", "r²SCAN puts Cu's and Ag's filled d levels too high, so such a compound's gap is typically 1 to 2 eV too narrow, and can close."], "structure": {"cell": {"a": 5.375, "c": 10.222}, "sites": [["Li", "2c", "1/3", "2/3", 0.25], ["Ag", "2b", 0, 0, 0], ["Zr", "2d", "2/3", "1/3", 0.25], ["F", "12i", 0.0018, 0.3712, 0.6426]], "relaxed_in": "r²SCAN", "starting_structure": "a calculated one from the Alexandria database"}, "values": {"sites": {"Li": {"Vzz_1e21_V_per_m2": -0.054, "asymmetry": 0.0, "Vzz_axis": "along c", "isotope": "7Li", "quadrupole_coupling_size_MHz": 0.053, "highest_NQR_line_MHz": 0.026}, "Ag": {"Vzz_1e21_V_per_m2": -0.155, "asymmetry": 0.0}, "Zr": {"Vzz_1e21_V_per_m2": 4.67, "asymmetry": 0.0, "isotope": "91Zr", "quadrupole_coupling_size_MHz": 19.9, "highest_NQR_line_MHz": 5.96}, "F": {"Vzz_1e21_V_per_m2": 2.84, "asymmetry": 0.72}}}, "ground_state": {"method": "r²SCAN", "program": "dft", "energy_above_hull_meV_per_atom": 57, "magnetic_order": "none"}, "run_times": {"this_property": ["r²SCAN single point with electric field gradients (18 atoms, 196 k-points): 19 s on 4 vCPUs (Intel Xeon)."]}}